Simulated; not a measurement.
{"formula": "CaPt3O6", "space_group": "Cmmm", "property": "point defect", "of": {"defect": "interstitial H"}, "method": {"name": "DD-RSH-CAM supercell at one k-point, with the atoms held where r²SCAN left them after a search in PBEsol, and corrected for its size", "program": "VASP 6.6.1, with our DFT code for the band gap and the permittivities, and pydefect 0.10.1 for the correction", "known_error": "Hydrogen's levels were 0.13 eV from measured ones on average in eight semiconductors."}, "notes": ["Only its likeliest places were calculated, so a lower one may have been missed. Only the nearest neighbours are listed, so longer bonds may be left out."], "caution": "Some of these results are doubtful; see the notes after them.", "structure": {"cell": {"a": 7.228, "b": 10.181, "c": 3.228}, "sites": [["Ca", "2a", 0, 0, 0], ["Pt", "2b", 0.5, 0, 0], ["Pt", "4f", 0.25, 0.25, 0.5], ["O", "4j", 0, 0.1625, 0.5], ["O", "8p", 0.2059, 0.3699, 0]], "relaxed_in": "r²SCAN", "starting_structure": "a calculated one, made by putting other elements into a structure from the Materials Project or the Crystallography Open Database and relaxing it with the learned potential PET-OMat"}, "values": {"host_band_gap_eV": 1.23, "stable_charges": [1, 0], "transition_levels": [{"charges": "+1/0", "above_valence_band_eV": null, "below_conduction_band_eV": null}]}, "ground_state": {"method": "r²SCAN", "program": "our DFT code", "energy_above_hull_meV_per_atom": 0, "magnetic_order": "none"}, "notes_on_the_results": {"notes": ["Those differ slightly, which adds to the error of any difference between the runs, and can by itself fail a check.", "Charges from +1 to −1 were calculated, in a supercell of 80 atoms whose images lie 9.7 Å apart. There, at one mean-value k-point, away from Γ, VASP relaxed twelve defect structures with PBEsol, and then, with r²SCAN, the best at each charge that the defect held. A relaxation stops, often at its first step in the second functional, once it is predicted to gain under 4 meV more in the first or 8 meV in the second, and that gain is counted. One that runs out of steps may have up to 50 meV left. The size correction (after Kumagai and Oba) uses a static permittivity of 11.8 to 18.0 by axis, from our DFT code's perturbation theory with r²SCAN. That functional gives this crystal a direct gap of only 0.31 eV, so the permittivity is a rough one, from a coarse k-mesh that avoids the points of high symmetry.", "VASP then ran DD-RSH-CAM on two of the defect's structures and on the perfect cell, with the atoms held. Those are the states that were stable in r²SCAN or might become so, and the hybrid hasn't tested any other charge. The valence-band top is the perfect cell's highest level, moved by r²SCAN's step from its k-point to the true top, and the gap of 1.2 eV is DD-RSH-CAM's by our DFT code. These values leave out spin–orbit coupling, which narrows the ground state's gap by 0.04 eV. DD-RSH-CAM's share of exact exchange falls from 100% at short range to 9% at long range, which is the inverse of the crystal's electronic permittivity, and is half way between at 0.3 Å. Where a band edge is made of d levels whose shell isn't full, DD-RSH-CAM's gap can be far too wide: by 1 to 3 eV in the monoxides from MnO to NiO (Liu et al., 2020, J. Phys.: Condens. Matter 32, 015502). In our tests it is 0.7 eV too wide in TiO₂, whose shell is empty, and in LiCoO₂, whose cobalt has no moment, it is 6.5 eV where HSE06 gives 4.2.", "A carrier is widely spread in the hybrid. In so small a cell its exchange with itself and the size correction then make its level too deep, so that isn't settled.", "As the Fermi level rises through the gap, the defect's charge goes from +1 to 0. (+1/0) isn't settled, and came out 0.93 eV above the valence-band top and 0.30 eV below the conduction-band bottom. No negative state was found to be stable in the gap.", "Counting from the valence-band top, the study from r²SCAN's energies, in HSE06's gap of 1.1 eV, has (+1/0) not settled.", "At a charge of +1, it has 2 Pt at 1.70 Å. At a charge of 0, with one unpaired electron, it has 2 Pt at 1.70 Å.", "At a charge of 0 a carrier has a wide orbital, which in so small a cell gains up to 0.17 eV too much by exchange with itself, so it may be bound that much less.", "The remaining notes are on the crystal's structure and ground state.", "In r²SCAN, a gap as narrow as this crystal's is often half the real one, or less."]}, "run_times": {"this_property": ["Our DFT code, r²SCAN DFPT permittivity and Born charges with their ground state (10 atoms, 300 k-points, 684-point k-mesh for the density and further k-points of its own for the field's response): 53 s on 16 vCPUs (AMD EPYC).", "Our DFT code, RPA@r²SCAN dielectric matrix at one q-point with its ground state (10 atoms, 9 k-points, 1,066 empty bands, 150 eV screening cutoff): 7 s on 16 vCPUs (AMD EPYC).", "Our DFT code, DD-RSH-CAM single point (10 atoms, 150 k-points): 51 s on 16 vCPUs (AMD EPYC).", "Our DFT code, DD-RSH-CAM's screened stand-in single point with band energies (10 atoms, 150 k-points, bands at 4 k-points): 72 s on 16 vCPUs (AMD EPYC).", "Our DFT code, r²SCAN single point (10 atoms, 105 k-points): 3 s on 4 vCPUs (Intel Xeon 6975P-C).", "Our DFT code, HSE06 single point with band energies (10 atoms, 150 k-points, bands at 4 k-points): 66 s on 16 vCPUs (AMD EPYC).", "Our DFT code, r²SCAN single point with band energies (10 atoms, 150 k-points, bands at 4 k-points): 8 s on 4 vCPUs (AMD EPYC).", "Our DFT code, r²SCAN DFPT permittivity and Born charges with their ground state (10 atoms, 105 k-points): 1.8 min on 16 vCPUs (AMD EPYC).", "Our DFT code, r²SCAN DFPT Γ-point phonons with their ground state (10 atoms, 105 k-points): 8.4 min on 16 vCPUs (AMD EPYC).", "pydefect, finite-size charge corrections, 13 runs: 2 to 4 s each on 4 vCPUs (AMD EPYC), summing to 33 s.", "Its runs, timed or not, include those on the perfect crystal, and the semilocal search for the defect's structures."]}}